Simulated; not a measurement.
{"formula": "Ba2Au3ZnBi4", "space_group": "P-4m2", "property": "Mössbauer parameters", "of": {"nucleus": "197Au"}, "method": {"name": "r²SCAN+rVV10", "program": "dft", "known_error": "Those of linear gold(I) were 11 to 38% too small, and those of square-planar gold(III) up to 1.9 mm/s off, most of all where the measured one is near zero."}, "notes": ["Spin–orbit coupling is left out, which can move the gradients at and beside Au and Bi. In our tests it moved some heavy elements' by next to nothing, and Bi's in Bi₂Se₃ by over half."], "structure": {"cell": {"a": 5.013, "c": 11.327}, "sites": [["Ba", "2g", 0, 0.5, 0.2371], ["Au", "1a", 0, 0, 0], ["Au", "2g", 0, 0.5, 0.6318], ["Zn", "1b", 0.5, 0.5, 0], ["Bi", "1c", 0.5, 0.5, 0.5], ["Bi", "1d", 0, 0, 0.5], ["Bi", "2g", 0, 0.5, 0.8768]], "relaxed_in": "r²SCAN+rVV10", "starting_structure": "a calculated one from the Alexandria database"}, "values": {"sites": {"Au1": {"isomer_shift_mm_per_s": null, "quadrupole_splitting_mm_per_s": -0.38, "Vzz_1e21_V_per_m2": -3.6, "asymmetry": 0, "Vzz_axis": "along c"}, "Au2": {"isomer_shift_mm_per_s": null, "quadrupole_splitting_mm_per_s": -0.7, "Vzz_1e21_V_per_m2": -6.6, "asymmetry": 0.16, "Vzz_axis": "along c (towards a neighbouring Bi)"}}}, "ground_state": {"method": "r²SCAN+rVV10", "program": "dft", "energy_above_hull_meV_per_atom": 64, "magnetic_order": "none"}, "notes_on_the_results": {"notes": ["The parameters are for atoms at rest. Velocities are for the γ ray of 77.3 keV. The splitting has the sign of eQVzz, for the ground level's tabulated quadrupole moment Q of +547 mb (Stone, IAEA, INDC(NDS)-0833, 2021). A site's number counts its element's sites in the structure's order.", "At Au1 the isomer shift comes out as +2.40 mm/s.", "At Au2 the isomer shift comes out as +2.32 mm/s.", "By Löwdin's projections in the DFT code, Au1's d orbitals hold 9.73 electrons, and dxy + dx²−y² − (dxz + dyz)/2 − dz² is −0.01, with z along the axis of Vzz; Au2's d orbitals hold 9.69 electrons, and dxy + dx²−y² − (dxz + dyz)/2 − dz² is 0.00, with z along the axis of Vzz. These counts move charge from anions to cations, so they compare only between sites with like neighbours, and to about 0.03 electron. A positive imbalance makes Vzz more positive, but uneven p orbitals, which aren't counted, often outweigh it.", "The isomer shift is against a source in Pt, from the density at the nucleus by a straight line that is fitted to the measured shifts of 12 sites. It misses those by nearly a fifth of their range, so the shift isn't given as a value.", "The remaining notes are on the crystal's structure and ground state.", "Spin–orbit coupling takes the ground state's density of states at the Fermi level from 0.21 to 0.27 per eV per atom."]}, "run_times": {"this_property": ["r²SCAN+rVV10 single point with electric field gradients (10 atoms, 1,280 k-points): 2.5 min on 4 vCPUs (Intel Xeon).", "r²SCAN+rVV10 single point with electric field gradients on a coarser k-mesh as a check (10 atoms, 648 k-points): 37 s on 4 vCPUs (Intel Xeon).", "r²SCAN+rVV10 single point (10 atoms, 294 k-points): 68 s on 4 vCPUs (AMD EPYC).", "Together these used 17 vCPU-minutes."]}}